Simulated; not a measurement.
{"formula": "AcRe2O8Br", "space_group": "C2/m", "property": "relaxed structure and formation energy", "method": {"name": "r²SCAN", "program": "our DFT code", "known_error": "On oxides and halides in our tests, it missed measured formation enthalpies by 0.07 eV per atom and volumes by 1% on average."}, "notes": ["The values with spin–orbit coupling rest on a further run, with no atom moved. All the others leave it out. In our tests on six compounds, our DFT code and VASP differed by 0.01 eV per atom on average in the coupling's effect on the formation energy.", "The hull is built from a list of measured and predicted phases of these elements, in the same method. Most of those were relaxed by a learned potential and then loosely by DFT, which in a few left the potential's cell as it was.", "In our tests the cohesive energies of 22 transition metals missed by 0.4 eV per atom on average, and a compound carries its elements' errors in proportion.", "A label such as O1 counts that element's sites, in the structure's order.", "Our list of phases has no other structure of this formula, so none was compared.", "Actinium has no stable isotope, so this crystal is radioactive.", "The gap in r²SCAN is typically 20 to 30% too narrow, by our tests.", "With spin–orbit coupling a gap in r²SCAN is usually too narrow, so it needn't be nearer the real one than the gap without."], "values": {"formation_energy_eV_per_atom": -2.184, "energy_above_hull_meV_per_atom": 20, "cohesive_energy_eV_per_atom": 5.74, "band_gap_eV": 3.09, "gap_is_direct": false, "least_direct_gap_eV": 3.13, "density_g_per_cm3": 4.99, "volume_Å3_per_atom": 22.38, "magnetic_order": "none", "formation_energy_with_spin_orbit_eV_per_atom": -2.17, "band_gap_with_spin_orbit_eV": 2.89, "least_direct_gap_with_spin_orbit_eV": 2.93, "dimensions_of_bonding": 3, "is_polar": false, "nearest_neighbours_Å": {"Re–O": 1.7, "Ac–O": 2.59, "Ac–Br": 3.08}, "neighbours": {"Ac": "6 O (4 at 2.59 and 2 at 2.61 Å) and 2 Br at 3.08 Å [AcO₆Br₂ cube]", "Re": "4 O (1 at 1.70, 1 at 1.73 and 2 at 1.74 Å) [ReO₄ tetrahedron]", "O1": "1 Re at 1.73 Å and 1 Ac at 2.61 Å", "O2": "1 Re at 1.70 Å", "O3": "1 Re at 1.74 Å and 1 Ac at 2.59 Å", "Br": "2 Ac at 3.08 Å (180° apart)"}, "lowest_mixture_of_other_formulas": [{"formula": "AcRe3O12", "space_group": "P6_3/m", "share_of_atoms": 0.889, "formation_energy_eV_per_atom": -2.179, "structure_is_by_analogy": true}, {"formula": "AcBr3", "space_group": "P6_3/m", "share_of_atoms": 0.111, "formation_energy_eV_per_atom": -2.4, "structure_is_from": "the Materials Project"}], "energy_above_that_mixture_meV_per_atom": 20}, "structure": {"cell": {"a": 12.354, "b": 7.078, "c": 6.16, "beta": 94.33}, "sites": [["Ac", "2a", 0, 0, 0], ["Re", "4i", 0.3244, 0, 0.7763], ["O", "4i", 0.1997, 0, 0.8882], ["O", "4i", 0.3051, 0, 0.4999], ["O", "8j", 0.1029, 0.3003, 0.1383], ["Br", "2c", 0, 0, 0.5]], "relaxed_in": "r²SCAN", "before_relaxation": {"source": "a calculated one from the Alexandria database", "space_group": "C2/m", "cell": {"a": 12.438, "b": 7.167, "c": 6.191, "beta": 91.31}, "sites": [["Ac", "2a", 0, 0, 0], ["Re", "4i", 0.3307, 0, 0.7769], ["O", "4i", 0.1992, 0, 0.8761], ["O", "4i", 0.3248, 0, 0.4977], ["O", "8j", 0.1005, 0.2993, 0.1319], ["Br", "2c", 0, 0, 0.5]]}}, "notes_on_the_results": {"notes": ["DFT reaches this structure both by itself and after a learned potential has taken the relaxation's first steps. No distortion of lower symmetry was looked for, except any that an order of spins or orbitals brings, so the crystal may be unstable against one.", "Through its 6 O and 2 Br, Ac shares corners with 2 Ac and 6 Re. Through its 4 O, Re shares corners with 3 Ac.", "The formation energy is relative to fcc Ac, hcp Re, O₂ molecules and solid Br₂.", "No moments survive from a start with parallel spins.", "The band gap is indirect, from a point near k = (1, 0.31, 0) to Γ. The least direct gap lies at Γ. Here k is in the reciprocal axes of the conventional cell."]}, "run_times": {"relaxation_and_ground_state": ["The learned potential PET-MAD, first guess at the structure, which DFT may not use (12 atoms): 12 s on 4 vCPUs (Intel Xeon).", "Our DFT code, r²SCAN single point, 4 runs (12 atoms): from 13 s (30 k-points) to 74 s (36 k-points, spin-polarised) on 4 vCPUs (Intel Xeon), summing to 3.0 min.", "Our DFT code, r²SCAN relaxation (12 atoms, 48 k-points, 11 steps): 95 s on 16 vCPUs (Intel Xeon).", "Our DFT code, r²SCAN relaxation, 2 runs (12 atoms): 54 s (30 k-points, 5 steps) and 1.9 min (32 k-points, 10 steps) on 4 vCPUs (Intel Xeon).", "Our DFT code, r²SCAN single point with band energies (12 atoms, 48 k-points, bands at 78 k-points): 15 s on 16 vCPUs (Intel Xeon).", "Our DFT code, r²SCAN single point with band energies (12 atoms, 48 k-points, bands at 30 k-points): 37 s on 4 vCPUs (Intel Xeon).", "Our DFT code, r²SCAN+SOC single point with band energies, 2 runs (12 atoms, 30 k-points): 48 s (bands at 12 k-points) and 6.8 min (with a search for the band edges over many further k-points) on 16 vCPUs (Intel Xeon).", "Together these used 2.9 vCPU-hours."]}}